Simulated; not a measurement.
{"formula": "BaNbO(IO3)5", "space_group": "Cc", "property": "Bader charges", "method": {"name": "r²SCAN, with Bader's analysis of the density", "program": "our DFT code", "known_error": "In our tests on over 100 crystals, our DFT code's and VASP's mean charges of an element differed by 0.01 e in the median, and by about 0.3 e at most, in perchlorates, where our DFT code's match a calculation with all the electrons."}, "notes": ["Sites are numbered by element in the order of the structure's list, and are given only where an element's atoms differ by 0.05 e or more.", "A Bader charge is not an oxidation state: in a salt it's usually smaller, and in an alloy it also counts how the atoms share the space.", "Our own script averages the atoms' charges, and gives any maximum of the density on a bond between two like atoms of a non-metal or metalloid to those atoms.", "The values leave out spin–orbit coupling.", "The remaining notes are on the crystal's structure and ground state.", "In a wide-gap oxide of Ti, V, Nb, Ta, Mo or W, the gap in r²SCAN is typically 0 to 15% below the measured edge of absorption, by our tests."], "structure": {"cell": {"a": 14.063, "b": 7.515, "c": 14.913, "beta": 112.68}, "sites": [["Ba", "4a", -0.0006, 0.1449, -0.0001], ["Nb", "4a", 0.188, 0.472, 0.9095], ["I", "4a", 0.0381, 0.3279, 0.6674], ["I", "4a", 0.0526, 0.1569, 0.2804], ["I", "4a", 0.2553, 0.1524, 0.5734], ["I", "4a", 0.2953, 0.2955, 0.2255], ["I", "4a", 0.3488, 0.1269, 0.8843], ["O", "4a", 0.0244, 0.0926, 0.6449], ["O", "4a", 0.0656, 0.366, 0.3544], ["O", "4a", 0.1107, 0.2981, 0.8011], ["O", "4a", 0.1239, 0.1116, 0.4966], ["O", "4a", 0.1543, 0.3639, 0.9959], ["O", "4a", 0.2039, 0.3872, 0.2748], ["O", "4a", 0.214, 0.1074, 0.1671], ["O", "4a", 0.2368, 0.2898, 0.664], ["O", "4a", 0.2481, 0.0201, 0.9083], ["O", "4a", 0.2773, 0.3371, 0.4945], ["O", "4a", 0.325, 0.3568, 0.9242], ["O", "4a", 0.3789, 0.1885, 0.3373], ["O", "4a", 0.412, 0.1331, 0.1678], ["O", "4a", 0.453, 0.4401, 0.8123], ["O", "4a", 0.4576, 0.0668, 0.9925], ["O", "4a", 0.4788, 0.2376, 0.6659]], "relaxed_in": "r²SCAN", "starting_structure": "a measured one from the Crystallography Open Database"}, "values": {"mean_charges_e": {"Ba": 1.72, "Nb": 2.84, "I": 2.72, "O": -1.13}, "charges_of_unlike_sites_e": {"I1": 2.75, "I2": 2.71, "I3": 2.72, "I4": 2.72, "I5": 2.69, "O1": -1.14, "O2": -1.13, "O3": -1.17, "O4": -1.13, "O5": -1.01, "O6": -1.21, "O7": -1.13, "O8": -1.11, "O9": -1.1, "O10": -1.18, "O11": -1.19, "O12": -1.15, "O13": -1.12, "O14": -1.13, "O15": -1.11, "O16": -1.14}, "mean_basin_volumes_Å3": {"Ba": 24.4, "Nb": 9.6, "I": 16.7, "O": 15.4}}, "ground_state": {"method": "r²SCAN", "program": "our DFT code", "energy_above_hull_meV_per_atom": 0, "magnetic_order": "none"}, "run_times": {"this_property": ["Our DFT code, r²SCAN single point with Bader charges (46 atoms, 64 k-points): 59 s on 16 vCPUs (AMD EPYC)."]}}